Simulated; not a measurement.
{"formula": "PaCl5", "space_group": "C2/c", "property": "effective masses", "method": {"name": "r²SCAN+rVV10 without spin–orbit coupling or phonons, as the bare bands' conductivity masses, averaged over each edge's carriers at 300 K", "program": "The DFT code and BoltzTraP2 26.3.1"}, "notes": ["A carrier's mass is the harmonic mean over directions.", "The distance to the next band is the least at one k-point, among the states within 0.1 eV of the edge.", "A density-of-states mass gives the effective density of states at 300 K, and can lie under the conductivity mass where a band isn't parabolic.", "Values are capped at 50 mₑ. A heavier mass is only rough, and the interpolation's noise can make it far too light.", "In reality an actinide's 5f bands are much changed by spin–orbit coupling and by correlation, which are left out, so the figures for any edge that is made of them are only a rough guide.", "Coordinates of k are in the reciprocal axes of the conventional cell.", "The remaining notes are on the crystal's structure and ground state.", "Few compounds of Pa have been made, so a missing competing phase is likelier than usual.", "Where empty 5f levels set the gap, that in r²SCAN+rVV10 can be far narrower than a hybrid functional's, and we haven't tested it against measurement.", "With spin–orbit coupling a gap in r²SCAN+rVV10 is usually too narrow, so it needn't be nearer the real one than the gap without."], "caution": "Some of these results are doubtful; see the notes after them.", "values": {"electron_mass_mₑ": 32, "electron_masses_by_direction_mₑ": {"along c": 11, "along b": "over 50", "normal to the bc plane": "over 50"}, "electron_density_of_states_mass_mₑ": 20, "effective_density_of_conduction_states_at_300_K_per_cm3": 2.3e+21, "conduction_bottom_at": "zone-boundary point k = (0, 1, 0)", "distance_to_the_next_conduction_band_eV": 0.0, "hole_mass_mₑ": 4.6, "hole_masses_by_direction_mₑ": {"at 4° from c": 2.7, "along b": 4.5, "at 4° from the normal to the bc plane": 17}, "hole_density_of_states_mass_mₑ": 9.5, "effective_density_of_valence_states_at_300_K_per_cm3": 7.4e+20, "valence_top_at": "near k = (0.54, 0, 0.24)", "distance_to_the_next_valence_band_eV": 0.0}, "structure": {"cell": {"a": 7.883, "b": 11.307, "c": 8.41, "beta": 106.9}, "sites": [["Pa", "4e", 0, 0.0727, 0.25], ["Cl", "4e", 0, 0.2939, 0.25], ["Cl", "8f", 0.0097, 0.131, 0.9374], ["Cl", "8f", 0.1717, 0.4326, 0.6573]], "relaxed_in": "r²SCAN+rVV10", "starting_structure": "a measured one from the Crystallography Open Database"}, "ground_state": {"method": "r²SCAN+rVV10", "program": "dft", "energy_above_hull_meV_per_atom": 0, "magnetic_order": "none"}, "notes_on_the_results": {"notes": ["Electrons, whose edge lies at the zone-boundary point k = (0, 1, 0): 11.1 mₑ along c, 320 along b and 670 normal to the bc plane, with a harmonic mean of 31.6. Their density-of-states mass, with all bands and valleys, is 20.4 mₑ. At the edge's own wavevector, the next band lies 0.10 eV higher. Among the states within 0.1 eV of the edge, that vertical distance falls to zero.", "The valence band comes within 0.02 eV of its top at the zone-boundary point k = (0, 1, 0) too."], "on_the_method": {"known_error": "We have no test on bands as narrow as its electrons' and holes', whose masses depend strongly on the functional, and whose real carriers often hop as small polarons."}}, "run_times": {"this_property": ["r²SCAN+rVV10 single point with band energies, 5 runs (12 atoms, 24 k-points): from 16 s (bands at 55 k-points) to 38 s (bands at 320 k-points) on 16 vCPUs (AMD EPYC), summing to 2.3 min.", "r²SCAN+rVV10 single point with band energies, 2 runs (12 atoms, 24 k-points): 35 s (bands at 18 k-points) and 36 s (bands at 2 k-points) on 4 vCPUs (AMD EPYC).", "BoltzTraP2, band interpolation and Boltzmann transport (12 atoms, 16 bands, 589 irreducible k-points): 37 s on 4 vCPUs (AMD EPYC).", "Together these used 44 vCPU-minutes."]}}